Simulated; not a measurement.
{"formula": "MnAu2(CN)8·8H2O", "space_group": "P-1", "property": "orbital make-up of the electronic states", "method": {"name": "r²SCAN+rVV10, with Löwdin's projections of the states", "program": "our DFT code", "known_error": "In our tests on 61 crystals, our DFT code and VASP agreed within 0.05 eV on a centre and 1 point on a share nine times in ten, but another choice of orbitals often changes a share by 10 to 60% of itself, and typically moves a centre by 0.1 eV, or by 0.3 for an early metal's d and 0.7 for a metal's p."}, "notes": ["Our DFT code projects the states on free atoms' orbitals, made orthogonal by Löwdin's method, and our own script averages over energy, so counts and shares are approximate.", "A shell's centre is the mean energy of the middle 80% of its filled states, over all its element's atoms, and its marks are the means around their 10% and 90% points. Its count includes its share of the bonds, so a formally empty shell has one too.", "What a shell has below the lowest energy that is counted, as in the 2s bands of N, O and F, is left out, so its count can be short.", "Energies are from the valence-band top, and states are counted down to −12 eV. A shell may have gaps between its marks, so its centre is a mean and needn't be a level. Weight in a distant band can pull a mark far out, and the centre too.", "The shares of the highest filled and the lowest empty state are means over any states that are degenerate with them. Those within 0.3 eV can differ, since a flatter band nearby can outweigh that state.", "These states are calculated without spin–orbit coupling, which would split Au 5d.", "The remaining notes are on the crystal's structure and ground state.", "Without a U, the gap in r²SCAN+rVV10 of a compound with moments on an open d shell can be several times too narrow.", "r²SCAN+rVV10 can choose the wrong magnetic order, or give one to a crystal that really has none."], "caution": "Some of these results are doubtful; see the notes after them.", "values": {"filled_shells": {"Mn 3d": {"electrons_per_atom": 5.2, "centre_eV": -1.63, "lower_mark_eV": -5.2, "upper_mark_eV": -0.1}, "Au 5d": {"electrons_per_atom": 9.0, "centre_eV": -7.0, "lower_mark_eV": -10.9, "upper_mark_eV": -4.1}, "C 2p": {"electrons_per_atom": 2.6, "centre_eV": -5.38, "lower_mark_eV": -9.7, "upper_mark_eV": -3.8}, "O 2p": {"electrons_per_atom": 5.0, "centre_eV": -5.43, "lower_mark_eV": -9.1, "upper_mark_eV": -3.0}, "N 2p": {"electrons_per_atom": 3.5, "centre_eV": -4.63, "lower_mark_eV": -7.0, "upper_mark_eV": -3.7}, "H 1s": {"electrons_per_atom": 0.4, "centre_eV": -8.55, "lower_mark_eV": -9.3, "upper_mark_eV": -5.8}}, "shares_within_0.3_eV_of_the_valence_band_top_percent": {"Mn 3d": 71, "O 2p": 16, "N 2p": 4, "C 2p": 1, "H 1s": 1, "the rest": 8}, "shares_within_0.3_eV_of_the_conduction_band_bottom_percent": {"Au 5d": 21, "C 2p": 21, "N 2p": 12, "Mn 3d": 1, "H 1s": 1, "the rest": 44}, "shares_of_the_highest_filled_state_percent": {"Mn 3d": 71, "O 2p": 21, "N 2p": 1, "H 1s": 1, "the rest": 6}, "shares_of_the_lowest_empty_state_percent": {"Au 5d": 20, "C 2p": 20, "N 2p": 14, "H 1s": 1, "the rest": 45}, "other_spins_edge_below_the_valence_band_top_eV": 2.68, "other_spins_edge_above_the_conduction_band_bottom_eV": 0.0, "top_and_bottom_have_opposite_spins": false}, "structure": {"cell": {"a": 6.406, "b": 8.312, "c": 10.249, "alpha": 93.72, "beta": 104.51, "gamma": 99.54}, "sites": [["Mn", "1a", 0, 0, 0], ["Au", "1f", 0.5, 0, 0.5], ["Au", "1g", 0, 0.5, 0.5], ["C", "2i", 0.0063, 0.4248, 0.6813], ["C", "2i", 0.0984, 0.7299, 0.5891], ["C", "2i", 0.3272, 0.0077, 0.3103], ["C", "2i", 0.4519, 0.2236, 0.5525], ["O", "2i", 0.0181, 0.2654, 0.0303], ["O", "2i", 0.2671, 0.0324, 0.9074], ["O", "2i", 0.4013, 0.4518, 0.163], ["O", "2i", 0.4118, 0.7018, 0.0007], ["N", "2i", 0.0158, 0.3844, 0.7878], ["N", "2i", 0.156, 0.8628, 0.6422], ["N", "2i", 0.2312, 0.0128, 0.1997], ["N", "2i", 0.4271, 0.3536, 0.5842], ["H", "2i", 0.0206, 0.3112, 0.944], ["H", "2i", 0.1478, 0.3315, 0.0972], ["H", "2i", 0.2435, -0.0042, 0.8118], ["H", "2i", 0.262, 0.7227, 0.973], ["H", "2i", 0.3928, 0.125, 0.9355], ["H", "2i", 0.4059, 0.6181, 0.0642], ["H", "2i", 0.4727, 0.4969, 0.2567], ["H", "2i", 0.4995, 0.393, 0.1265]], "relaxed_in": "r²SCAN+rVV10", "starting_structure": "a measured one from the Crystallography Open Database"}, "ground_state": {"method": "r²SCAN+rVV10", "program": "our DFT code", "energy_above_hull_meV_per_atom": 299, "magnetic_order": "ferromagnetic", "kind_of_order_is_decided_in_this_method": false}, "notes_on_the_results": {"notes": ["The rest of the states lies in shells that aren't named, such as most elements' outer s, or in no orbital, as between the atoms. At the conduction-band bottom it is so large that the named shells are a poor description. Most metals' empty p shells aren't projected on, so their neighbours' counts and shares take in part of that weight.", "The remaining notes are on the crystal's structure and ground state.", "Its volume ends 7% smaller than in the measured structure from which it began. The calculation leaves out thermal and zero-point expansion.", "The magnetic order is undecided, since the lowest states are too close to rank with confidence."]}, "run_times": {"this_property": ["Our DFT code, r²SCAN+rVV10 single point with density of states (43 atoms, 36 k-points, 378-point k-mesh for the density of states, spin-polarised): 3.0 min on 16 vCPUs (AMD EPYC)."]}}